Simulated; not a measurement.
{"formula": "MgRu5Si4", "space_group": "P4/mmm", "property": "orbital make-up of the electronic states", "method": {"name": "r²SCAN, with Löwdin's projections of the states", "program": "our DFT code", "known_error": "In our tests on 61 crystals, our DFT code and VASP agreed within 0.05 eV on a centre and 1 point on a share nine times in ten, but another choice of orbitals often changes a share by 10 to 60% of itself, and typically moves a centre by 0.1 eV, or by 0.3 for an early metal's d and 0.7 for a metal's p."}, "notes": ["Our DFT code projects the states on free atoms' orbitals, made orthogonal by Löwdin's method, and our own script averages over energy, so counts and shares are approximate.", "A shell's centre is the mean energy of the middle 80% of its filled states, over all its element's atoms, and its marks are the means around their 10% and 90% points. Its count includes its share of the bonds, so a formally empty shell has one too.", "Energies are from the Fermi level, and states are counted down to −12 eV, or −17 for Si 3p. A shell may have gaps between its marks, so its centre is a mean and needn't be a level. Weight in a distant band can pull a mark far out, and the centre too.", "Densities of states are of both spins, and are converged to about 5%, except beside narrow peaks and in dips. Those at the Fermi level are averaged over about 0.1 eV, so beside a steep edge they take in its tail.", "The rest of the states lies in shells that aren't named, such as most elements' outer s, or in no orbital, as between the atoms. Most metals' empty p shells aren't projected on, so their neighbours' counts and shares take in part of that weight."], "values": {"filled_shells": {"Ru 4d": {"electrons_per_atom": 7.7, "centre_eV": -2.7, "lower_mark_eV": -6.1, "upper_mark_eV": -0.7}, "Si 3p": {"electrons_per_atom": 2.6, "centre_eV": -4.85, "lower_mark_eV": -8.4, "upper_mark_eV": -1.5}}, "states_at_the_fermi_level_per_eV_per_atom": 0.34, "mean_states_per_eV_per_atom_in_ranges_from_the_fermi_level": {"−1.5 to 0 eV": 0.82, "−0.3 to 0 eV": 0.53, "0 to 0.3 eV": 0.23, "0 to 1.5 eV": 0.21}, "shares_at_the_fermi_level_percent": {"Ru 4d": 74, "Si 3p": 12, "the rest": 15}, "states_at_the_fermi_level_per_eV_per_atom_of_its_element": {"Ru 4d": 0.5, "Si 3p": 0.099}}, "structure": {"cell": {"a": 2.929, "c": 14.978}, "sites": [["Mg", "1a", 0, 0, 0], ["Ru", "1d", 0.5, 0.5, 0.5], ["Ru", "2h", 0.5, 0.5, 0.119], ["Ru", "2h", 0.5, 0.5, 0.3085], ["Si", "2g", 0, 0, 0.2021], ["Si", "2g", 0, 0, 0.4012]], "relaxed_in": "r²SCAN", "starting_structure": "a calculated one from the Alexandria database"}, "ground_state": {"method": "r²SCAN", "program": "our DFT code", "energy_above_hull_meV_per_atom": 37, "magnetic_order": "none"}, "notes_on_the_results": {"notes": ["Within 1.5 eV of the Fermi level the density of states, per eV and atom and averaged over about 0.1 eV, is highest (1.15) at the lower end of that range. Within 1.5 eV of the Fermi level it is lowest (0.13) at +1.00 eV."]}, "run_times": {"this_property": ["Our DFT code, r²SCAN single point with density of states (10 atoms, 432 k-points, 2,420-point k-mesh for the density of states): 14 s on 16 vCPUs (AMD EPYC)."]}}